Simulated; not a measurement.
{"formula": "Na3YbF7", "space_group": "Cm", "property": "orbital make-up of the electronic states", "method": {"name": "r²SCAN, with Löwdin's projections of the states", "program": "our DFT code", "known_error": "In our tests on 61 crystals, our DFT code and VASP agreed within 0.05 eV on a centre and 1 point on a share nine times in ten, but another choice of orbitals often changes a share by 10 to 60% of itself, and typically moves a centre by 0.1 eV, or by 0.3 for an early metal's d and 0.7 for a metal's p."}, "notes": ["Our DFT code projects the states on free atoms' orbitals, made orthogonal by Löwdin's method, and our own script averages over energy, so counts and shares are approximate.", "A shell's centre is the mean energy of the middle 80% of its filled states, over all its element's atoms, and its marks are the means around their 10% and 90% points. Its count includes its share of the bonds, so a formally empty shell has one too.", "What a shell has below the lowest energy that is counted, as in the 2s bands of N, O and F, is left out, so its count can be short.", "Energies are from the Fermi level, and states are counted down to −12 eV. A shell may have gaps between its marks, so its centre is a mean and needn't be a level. Weight in a distant band can pull a mark far out, and the centre too.", "Densities of states are of both spins, and are converged to about 5%, except beside narrow peaks and in dips. Those at the Fermi level are averaged over about 0.1 eV, so beside a steep edge they take in its tail.", "The rest of the states lies in shells that aren't named, such as most elements' outer s, or in no orbital, as between the atoms. Most metals' empty p shells aren't projected on, so their neighbours' counts and shares take in part of that weight.", "The d shell of Yb is wide enough to take in part of the neighbours' states, so its weight in the filled states and at the Fermi level can be too high.", "These states are calculated without spin–orbit coupling, which would split Yb 4f.", "The remaining notes are on the crystal's structure and ground state.", "r²SCAN binds trivalent Yb too weakly, by about 0.6 eV for each Yb atom beyond its usual error, and divalent YbCl₂ by 0.4, in our tests against measurement. It also puts Yb's filled 4f levels too high, which narrows the gap of a compound of divalent Yb or closes it.", "r²SCAN can give a metal moments that are too large, or that the real one lacks, and can choose the wrong order."], "caution": "The crystal's structure or ground state is in some doubt; see the notes after the results.", "structure": {"cell": {"a": 7.757, "b": 7.674, "c": 6.291, "beta": 125.52}, "sites": [["Na", "2a", 0, 0, 0], ["Na", "4b", 0.0129, 0.2689, 0.5543], ["Yb", "2a", 0.463, 0, 0.0161], ["F", "2a", 0.1212, 0, 0.743], ["F", "2a", 0.3587, 0, 0.2611], ["F", "2a", 0.6556, 0, 0.8815], ["F", "4b", 0.1506, 0.3014, 0.2846], ["F", "4b", 0.3749, 0.238, 0.796]], "relaxed_in": "r²SCAN", "starting_structure": "a guess, made by putting other elements into another crystal's structure, and relaxing or resizing it with learned potentials"}, "values": {"filled_shells": {"Yb 5d": {"electrons_per_atom": 1.1, "centre_eV": -2.42, "lower_mark_eV": -2.8, "upper_mark_eV": -1.8}, "Yb 4f": {"electrons_per_atom": 12.7, "centre_eV": -2.45, "lower_mark_eV": -3.6, "upper_mark_eV": -1.1}, "F 2p": {"electrons_per_atom": 5.6, "centre_eV": -1.51, "lower_mark_eV": -2.7, "upper_mark_eV": -0.5}}, "states_at_the_fermi_level_per_eV_per_atom": 0.19, "mean_states_per_eV_per_atom_in_ranges_from_the_fermi_level": {"−1.5 to 0 eV": 1.43, "−0.3 to 0 eV": 0.52, "0 to 0.3 eV": 0.3, "0 to 1.5 eV": 0.12}, "shares_at_the_fermi_level_percent": {"F 2p": 70, "Yb 4f": 29, "the rest": 1}, "states_at_the_fermi_level_per_eV_per_atom_of_its_element": {"Yb 5d": 0.003, "Yb 4f": 0.61, "F 2p": 0.21}}, "ground_state": {"method": "r²SCAN", "program": "our DFT code", "energy_above_hull_meV_per_atom": 27, "magnetic_order": "ferromagnetic", "kind_of_order_is_decided_in_this_method": false}, "notes_on_the_results": {"notes": ["Within 1.5 eV of the Fermi level the density of states, per eV and atom and averaged over about 0.1 eV, is highest (2.02) at −1.45 eV. Within 1.5 eV of the Fermi level it is lowest (0.000) at the upper end of that range.", "The remaining notes are on the crystal's structure and ground state.", "The magnetic order is undecided, since the lowest states are too close to rank with confidence.", "With an open 4f shell on Yb, the crystal may really have a gap: in our tests r²SCAN left none in NaYbS₂, to which HSE06 gave 2.2 eV."]}, "run_times": {"this_property": ["Our DFT code, r²SCAN single point with density of states (11 atoms, 7×7×7 k-mesh, 2,548-point k-mesh for the density of states, spin-polarised): 5.0 min on 16 vCPUs (Intel Xeon)."]}}